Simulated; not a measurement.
{"formula": "Rb3U2NpSe6", "space_group": "C2/m", "property": "band gap", "method": {"name": "HSE06, without phonons or spin–orbit coupling", "program": "dft", "known_error": "We have no test on such magnets, and in our tests on four magnetic dioxides of actinides HSE06 missed the measured gap by 0.3 eV on average."}, "notes": ["Whether the gap is direct is judged in the zone of the magnetic cell, which is twice as large as the crystal's primitive cell and folds its bands.", "HSE06 with spin–orbit coupling isn't set up here for magnets.", "Spin–orbit coupling, which is left out, splits a partly filled f shell, and may change this gap markedly.", "The remaining notes are on the crystal's structure and ground state.", "A partly filled 5f shell has several states in r²SCAN, and a calculation can end in one that is up to 0.1 eV per atom above the lowest, with another gap and another ranking of the magnetic orders.", "The ground state's moments on uranium and neptunium are the spins alone, without the orbital moments that spin–orbit coupling brings. The real moments on uranium and neptunium, and their order, may be quite different, or they may vanish.", "r²SCAN puts the filled 5f levels of uranium and neptunium too high and the empty ones too low, so the real gap may be much wider than r²SCAN's.", "The ground state's band edges weren't searched for again with spin–orbit coupling, so its gap with that may be too wide. The ground state's two gaps alone don't show whether spin–orbit coupling has inverted the bands.", "r²SCAN+rVV10 can choose the wrong magnetic order, or give one to a crystal that really has none."], "structure": {"cell": {"a": 7.5, "b": 12.975, "c": 8.297, "beta": 107.48}, "sites": [["Rb", "2a", 0, 0, 0], ["Rb", "4g", 0, 0.3335, 0], ["U", "4h", 0, 0.1668, 0.5], ["Np", "2d", 0, 0.5, 0.5], ["Se", "4i", 0.2338, 0, 0.7023], ["Se", "8j", 0.2344, 0.3336, 0.7026]], "relaxed_in": "r²SCAN+rVV10", "starting_structure": "a calculated one from the Alexandria database"}, "values": {"band_gap_eV": 1.18, "gap_type": "indirect, but nearly direct", "least_direct_gap_eV": 1.2, "band_gap_with_spin_orbit_eV": null}, "ground_state": {"method": "r²SCAN+rVV10", "program": "dft", "energy_above_hull_meV_per_atom": 0, "band_gap_eV": 0.37, "band_gap_with_spin_orbit_eV": 0.22, "magnetic_order": "antiferromagnetic"}, "run_times": {"this_property": ["HSE06 single point with band energies, with its SCF unconverged, 3 runs (24 atoms, 12 k-points, bands at 7 k-points, spin-polarised): 6.8 to 16 min each on 32 vCPUs (Intel Xeon), summing to 31 min.", "HSE06 single point with band energies (24 atoms, 12 k-points, bands at 7 k-points, spin-polarised): 2.1 h on 32 vCPUs (Intel Xeon).", "PBEsol+U single point, with its SCF unconverged (24 atoms, 4 k-points, spin-polarised): 11 min on 4 vCPUs (Intel Xeon).", "PBEsol+U single point, 2 runs (24 atoms, 4 k-points, spin-polarised): 32 s to 8.9 min each on 4 vCPUs (Intel Xeon).", "PBEsol+U search for the lowest filling of the orbitals (24 atoms, 4 k-points, spin-polarised, light settings): 8.7 min on 4 vCPUs (Intel Xeon).", "Together these used 85 vCPU-hours."]}}